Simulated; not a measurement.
{"formula": "Sr2CaAu4Sn3", "space_group": "P-4m2", "property": "plasma frequency and Fermi velocity", "method": {"name": "r²SCAN", "program": "The DFT code and BoltzTraP2 26.3.1", "known_error": "In our tests on 28 metals, its plasma frequencies missed the measured ones by 13% in the median and were mostly too high, most of all in the magnets Fe and FeSn, at 1.7 and 2.6 times the measured."}, "notes": ["BoltzTraP2 interpolated the bands from 528 irreducible k-points. The sums over the Fermi surface are at 300 K, without spin–orbit coupling. The plasma frequency is Drude's, unscreened. All electrons are taken to have one mean free path λ, which isn't calculated. Correlations that make electrons heavier are left out."], "values": {"plasma_frequency_eV": 3.96, "rms_fermi_velocity_1e5_m_per_s": 5.9, "resistivity_times_mean_free_path_1e-16_ohm_m2": 19.5, "lowest_plasma_frequency_eV": 3.89, "highest_plasma_frequency_eV": 4.08, "resistivity_times_mean_free_path_along_best_axis_1e-16_ohm_m2": 19.2, "resistivity_times_mean_free_path_along_worst_axis_1e-16_ohm_m2": 19.6}, "structure": {"cell": {"a": 4.748, "c": 11.542}, "sites": [["Sr", "2g", 0, 0.5, 0.2768], ["Ca", "1a", 0, 0, 0], ["Au", "1c", 0.5, 0.5, 0.5], ["Au", "1d", 0, 0, 0.5], ["Au", "2g", 0, 0.5, 0.8563], ["Sn", "1b", 0.5, 0.5, 0], ["Sn", "2g", 0, 0.5, 0.6252]], "relaxed_in": "r²SCAN", "starting_structure": "a calculated one from the Alexandria database"}, "ground_state": {"method": "r²SCAN", "program": "dft", "energy_above_hull_meV_per_atom": 78, "magnetic_order": "none"}, "notes_on_the_results": {"notes": ["The plasma frequency is 3.89 eV in the ab plane and 4.08 along c, with a root mean square of 3.96. On their own k-mesh, these sums have 0.45 states per eV and atom at the Fermi level.", "The resistivity times λ is 19.6 × 10⁻¹⁶ Ω m² in the ab plane and 19.2 along c, with a harmonic mean of 19.5."]}, "run_times": {"this_property": ["r²SCAN single point with band energies (10 atoms, 196 k-points, bands at 40 k-points): 55 s on 4 vCPUs (Intel Xeon).", "r²SCAN single point with band energies, 6 runs (10 atoms, 196 k-points): from 25 s (bands at 216 k-points) to 92 s (bands at 320 k-points) on 16 vCPUs (Intel Xeon), summing to 5.5 min.", "BoltzTraP2, band interpolation and Boltzmann transport, 4 runs (10 atoms, 7 bands): from 5 s (40 irreducible k-points) to 9 s (528 irreducible k-points) on 4 vCPUs (AMD EPYC), summing to 27 s.", "Together these used 94 vCPU-minutes."]}}